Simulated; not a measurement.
{"material": "Si₀.₁₈₇₅Ge₀.₈₁₂₅/Si₀.₀₃₁₂₅Ge₀.₉₆₈₇₅ on Ge(001)", "family": "junctions of silicon, germanium and tin", "design": {"substrate": "Ge", "face": "001", "first": "Si0.1875Ge0.8125", "second": "Si0.03125Ge0.96875"}, "junction": "Si₀.₁₈₇₅Ge₀.₈₁₂₅/Si₀.₀₃₁₂₅Ge₀.₉₆₈₇₅ on Ge(001)", "substrate": "Ge", "face": "001", "method": "VASP. Each layer is strained to the substrate's lattice and relaxed in r²SCAN+rVV10. Its band edges are HSE06's, plus the shift that spin–orbit coupling gives the valence edge in r²SCAN. A superlattice of the two, relaxed in r²SCAN, lines them up. An alloy's conduction edge is the centre of its lowest unfolded valley. Its valence edge comes from the centre of its cell's three top levels, split again by the standard three-band formula, with its parents' calculated splitting under this strain and the cell's own strength of spin–orbit coupling.", "check_against_measurements": {"summary": "Against 19 measured junctions on (001), the barrier for holes missed by 0.10 eV on average, which passed narrowly. Most were measured by only one laboratory each, 17 have pure silicon as one side, and only three differ in tin, by up to 10%. The four barriers for electrons all join silicon to alloys with at most 35% germanium, so those in germanium-rich or tin alloys are unchecked, as are junctions of germanium with its tin alloys, the (110) face and the gaps.", "properties": {"barrier for holes": {"bar": "met", "least_change_taken_as_resolved": "0.2 eV"}, "barrier for electrons": {"bar": "missed, with only four measured junctions against the six needed, though those were 0.05 eV off on average", "least_change_taken_as_resolved": "0.2 eV"}}}, "limits": "The atoms are at rest and the interfaces abrupt. Each layer is taken as coherent and uniform, whether or not it could be grown so. This method's gaps are mostly too small, by up to about 0.3 eV in cubic III–V compounds, 0.5 in cubic II–VI ones and 0.9 in ZnO, so it can close a narrow gap that is really open. Against the centre of the top levels in cells of 256 atoms, in r²SCAN without spin–orbit coupling, an alloy's valence edge was mostly within 0.04 eV, but up to 0.12 too low in alloys of very unlike anions, whose highest, partly localised level lay up to 0.18 above it. The small cell also mixes the valleys, so the conduction edge can lie 0.3 eV above the cell's lowest level, and is then uncertain by about 0.1.", "definition": "A barrier is the step in energy that a carrier meets in passing from the first layer into the second, as the mean of the superlattice's two interfaces. For electrons it is the second layer's conduction edge less the first's, and for holes the first layer's valence edge less the second's.", "barriers_eV": {"HSE06": {"electrons": 0.005, "holes": -0.065}, "HSE06 with spin–orbit coupling": {"electrons": 0.005, "holes": -0.096}}, "alignment_as_calculated": "of type II, with electrons in the first layer and holes in the second, whose edges lie 0.73 eV apart, though its smaller barrier is near enough to zero for the method's error to change the type", "first_layer": {"material": "Si0.1875Ge0.8125", "cell": "one special quasirandom structure of 32 atoms", "unstrained_a_by_Vegards_law_A": 5.609, "mean_strain_in_plane_percent": 0.73, "strain_along_growth_axis_percent": -0.67, "mean_tensile_stress_in_plane_GPa": 1.2, "mean_bond_lengths_A": {"Ge–Ge": 2.45, "Si–Ge": 2.412, "Si–Si": 2.372}, "band_gap_eV": {"HSE06": 0.881, "HSE06 with spin–orbit coupling": 0.824}, "HSE06_valleys_above_conduction_edge_eV": {"Δ": [0.15, 0.15, 0.0], "L": [0.05, 0.06, 0.06, 0.05], "X": [0.27, 0.25, 0.14], "Γ": [0.44]}, "splitting_of_top_two_valence_bands_from_its_parents_under_this_strain_eV": 0.071, "small_cells_own_highest_level_above_the_valence_edge_eV": 0.003, "structure_before_relaxing": {"cell_A": [[7.99, 0.0, 0.0], [0.0, 7.99, 0.0], [0.0, 0.0, 11.141]], "symbols": ["Ge", "Ge", "Si", "Ge", "Si", "Ge", "Ge", "Ge", "Ge", "Ge", "Ge", "Ge", "Si", "Ge", "Ge", "Ge", "Ge", "Si", "Ge", "Ge", "Ge", "Ge", "Ge", "Ge", "Ge", "Ge", "Si", "Ge", "Ge", "Si", "Ge", "Ge"], "positions_A": [[0.0, 0.0, 0.696], [1.998, 0.0, 2.089], [1.998, 1.998, 3.482], [0.0, 1.998, 4.874], [0.0, 0.0, 6.267], [1.998, 0.0, 7.66], [1.998, 1.998, 9.052], [0.0, 1.998, 10.445], [0.0, 3.995, 0.696], [1.998, 3.995, 2.089], [1.998, 5.993, 3.482], [0.0, 5.993, 4.874], [0.0, 3.995, 6.267], [1.998, 3.995, 7.66], [1.998, 5.993, 9.052], [0.0, 5.993, 10.445], [3.995, 0.0, 0.696], [5.993, 0.0, 2.089], [5.993, 1.998, 3.482], [3.995, 1.998, 4.874], [3.995, 0.0, 6.267], [5.993, 0.0, 7.66], [5.993, 1.998, 9.052], [3.995, 1.998, 10.445], [3.995, 3.995, 0.696], [5.993, 3.995, 2.089], [5.993, 5.993, 3.482], [3.995, 5.993, 4.874], [3.995, 3.995, 6.267], [5.993, 3.995, 7.66], [5.993, 5.993, 9.052], [3.995, 5.993, 10.445]]}, "structure_after_relaxing": {"cell_A": [[7.99, 0.0, 0.0], [0.0, 7.99, 0.0], [0.0, 0.0, 11.143]], "symbols": ["Ge", "Ge", "Si", "Ge", "Si", "Ge", "Ge", "Ge", "Ge", "Ge", "Ge", "Ge", "Si", "Ge", "Ge", "Ge", "Ge", "Si", "Ge", "Ge", "Ge", "Ge", "Ge", "Ge", "Ge", "Ge", "Si", "Ge", "Ge", "Si", "Ge", "Ge"], "positions_A": [[-0.031, -0.001, 0.726], [1.993, 0.026, 2.118], [1.989, 2.001, 3.501], [0.019, 1.998, 4.898], [-0.001, 0.001, 6.255], [1.969, -0.005, 7.632], [1.989, 1.993, 9.048], [-0.013, 1.997, 10.454], [-0.0, 3.995, 0.709], [1.993, 3.968, 2.119], [1.988, 5.989, 3.502], [-0.036, 5.994, 4.898], [-0.029, 3.995, 6.27], [1.97, 4.0, 7.633], [1.99, 5.997, 9.048], [-0.004, 5.992, 10.453], [4.026, -0.001, 0.724], [5.997, -0.026, 2.117], [6.001, 1.971, 3.472], [3.976, 1.999, 4.852], [3.995, 0.001, 6.255], [6.021, 0.005, 7.632], [6.002, 2.025, 9.019], [4.008, 1.997, 10.44], [3.995, 3.995, 0.708], [5.997, 4.022, 2.118], [6.001, 6.019, 3.474], [4.029, 5.993, 4.852], [4.026, 3.995, 6.271], [6.02, 3.991, 7.632], [6.002, 5.966, 9.019], [4.0, 5.992, 10.44]]}}, "second_layer": {"material": "Si0.03125Ge0.96875", "cell": "one special quasirandom structure of 32 atoms", "unstrained_a_by_Vegards_law_A": 5.643, "mean_strain_in_plane_percent": 0.12, "strain_along_growth_axis_percent": -0.06, "mean_tensile_stress_in_plane_GPa": 0.1, "mean_bond_lengths_A": {"Ge–Ge": 2.447, "Si–Ge": 2.409}, "band_gap_eV": {"HSE06": 0.82, "HSE06 with spin–orbit coupling": 0.733}, "HSE06_valleys_above_conduction_edge_eV": {"L": [0.0, 0.0, 0.0, 0.0], "Γ": [0.14], "Δ": [0.22, 0.22, 0.2], "X": [0.39, 0.39, 0.37]}, "splitting_of_top_two_valence_bands_from_its_parents_under_this_strain_eV": 0.011, "small_cells_own_highest_level_above_the_valence_edge_eV": -0.001, "structure_before_relaxing": {"cell_A": [[7.99, 0.0, 0.0], [0.0, 7.99, 0.0], [0.0, 0.0, 11.273]], "symbols": ["Si", "Ge", "Ge", "Ge", "Ge", "Ge", "Ge", "Ge", "Ge", "Ge", "Ge", "Ge", "Ge", "Ge", "Ge", "Ge", "Ge", "Ge", "Ge", "Ge", "Ge", "Ge", "Ge", "Ge", "Ge", "Ge", "Ge", "Ge", "Ge", "Ge", "Ge", "Ge"], "positions_A": [[0.0, 0.0, 0.705], [1.998, 0.0, 2.114], [1.998, 1.998, 3.523], [0.0, 1.998, 4.932], [0.0, 0.0, 6.341], [1.998, 0.0, 7.75], [1.998, 1.998, 9.159], [0.0, 1.998, 10.568], [0.0, 3.995, 0.705], [1.998, 3.995, 2.114], [1.998, 5.993, 3.523], [0.0, 5.993, 4.932], [0.0, 3.995, 6.341], [1.998, 3.995, 7.75], [1.998, 5.993, 9.159], [0.0, 5.993, 10.568], [3.995, 0.0, 0.705], [5.993, 0.0, 2.114], [5.993, 1.998, 3.523], [3.995, 1.998, 4.932], [3.995, 0.0, 6.341], [5.993, 0.0, 7.75], [5.993, 1.998, 9.159], [3.995, 1.998, 10.568], [3.995, 3.995, 0.705], [5.993, 3.995, 2.114], [5.993, 5.993, 3.523], [3.995, 5.993, 4.932], [3.995, 3.995, 6.341], [5.993, 3.995, 7.75], [5.993, 5.993, 9.159], [3.995, 5.993, 10.568]]}, "structure_after_relaxing": {"cell_A": [[7.99, 0.0, 0.0], [0.0, 7.99, 0.0], [0.0, 0.0, 11.279]], "symbols": ["Si", "Ge", "Ge", "Ge", "Ge", "Ge", "Ge", "Ge", "Ge", "Ge", "Ge", "Ge", "Ge", "Ge", "Ge", "Ge", "Ge", "Ge", "Ge", "Ge", "Ge", "Ge", "Ge", "Ge", "Ge", "Ge", "Ge", "Ge", "Ge", "Ge", "Ge", "Ge"], "positions_A": [[-0.0, 0.0, 0.705], [1.97, -0.0, 2.092], [1.993, 1.993, 3.518], [0.0, 1.998, 4.934], [0.0, -0.0, 6.344], [1.998, 0.0, 7.755], [1.993, 1.993, 9.171], [0.0, 1.97, 10.597], [0.0, 3.995, 0.705], [1.997, 3.995, 2.115], [1.993, 5.998, 3.518], [-0.0, 5.993, 4.934], [-0.0, 3.995, 6.344], [1.993, 3.995, 7.761], [1.993, 5.997, 9.171], [-0.0, 6.021, 10.597], [3.995, -0.0, 0.705], [6.021, 0.0, 2.092], [5.997, 1.993, 3.518], [3.995, 1.993, 4.928], [3.995, 0.0, 6.344], [5.993, -0.0, 7.755], [5.998, 1.993, 9.171], [3.995, 1.997, 10.574], [3.995, 3.995, 0.705], [5.993, 3.995, 2.115], [5.997, 5.998, 3.518], [3.995, 5.997, 4.928], [3.995, 3.995, 6.344], [5.997, 3.995, 7.761], [5.998, 5.997, 9.171], [3.995, 5.993, 10.574]]}}, "superlattice_before_relaxing": {"cell_A": [[7.99, 0.0, 0.0], [0.0, 7.99, 0.0], [0.0, 0.0, 33.633]], "symbols": ["Ge", "Ge", "Si", "Ge", "Si", "Ge", "Ge", "Ge", "Ge", "Ge", "Ge", "Ge", "Si", "Ge", "Ge", "Ge", "Ge", "Si", "Ge", "Ge", "Ge", "Ge", "Ge", "Ge", "Ge", "Ge", "Si", "Ge", "Ge", "Si", "Ge", "Ge", "Ge", "Ge", "Si", "Ge", "Ge", "Ge", "Ge", "Ge", "Ge", "Si", "Ge", "Ge", "Ge", "Ge", "Si", "Ge", "Si", "Ge", "Ge", "Ge", "Ge", "Ge", "Ge", "Ge", "Ge", "Ge", "Ge", "Ge", "Ge", "Ge", "Ge", "Ge", "Ge", "Ge", "Ge", "Ge", "Ge", "Ge", "Ge", "Ge", "Ge", "Ge", "Ge", "Ge", "Ge", "Ge", "Ge", "Ge", "Si", "Ge", "Ge", "Ge", "Ge", "Ge", "Ge", "Ge", "Ge", "Ge", "Ge", "Ge", "Ge", "Ge", "Ge", "Ge"], "positions_A": [[7.959, 7.989, 0.726], [1.993, 0.026, 2.118], [1.989, 2.001, 3.501], [0.019, 1.998, 4.898], [7.989, 0.001, 6.255], [1.969, 7.986, 7.632], [1.989, 1.993, 9.048], [7.977, 1.997, 10.454], [7.99, 3.995, 0.709], [1.993, 3.968, 2.119], [1.988, 5.989, 3.502], [7.955, 5.994, 4.898], [7.961, 3.995, 6.27], [1.97, 4.0, 7.633], [1.99, 5.997, 9.048], [7.987, 5.992, 10.453], [4.026, 7.989, 0.724], [5.997, 7.965, 2.117], [6.001, 1.971, 3.472], [3.976, 1.999, 4.852], [3.995, 0.001, 6.255], [6.021, 0.005, 7.632], [6.002, 2.025, 9.019], [4.008, 1.997, 10.44], [3.995, 3.995, 0.708], [5.997, 4.022, 2.118], [6.001, 6.019, 3.474], [4.029, 5.993, 4.852], [4.026, 3.995, 6.271], [6.02, 3.991, 7.632], [6.002, 5.966, 9.019], [4.0, 5.992, 10.44], [7.959, 7.989, 11.869], [1.993, 0.026, 13.261], [1.989, 2.001, 14.644], [0.019, 1.998, 16.041], [7.99, 3.995, 11.853], [1.993, 3.968, 13.262], [1.988, 5.989, 14.645], [7.955, 5.994, 16.041], [4.026, 7.989, 11.867], [5.997, 7.965, 13.26], [6.001, 1.971, 14.615], [3.976, 1.999, 15.995], [3.995, 3.995, 11.851], [5.997, 4.022, 13.261], [6.001, 6.019, 14.617], [4.029, 5.993, 15.995], [0.0, 0.0, 17.42], [1.97, 7.99, 18.806], [1.993, 1.993, 20.233], [0.0, 1.998, 21.649], [0.0, 7.99, 23.059], [1.998, 0.0, 24.469], [1.993, 1.993, 25.885], [0.0, 1.97, 27.312], [0.0, 3.995, 17.419], [1.997, 3.995, 18.83], [1.993, 5.998, 20.233], [0.0, 5.993, 21.649], [7.99, 3.995, 23.059], [1.993, 3.995, 24.475], [1.993, 5.997, 25.885], [7.99, 6.021, 27.312], [3.995, 7.99, 17.42], [6.021, 0.0, 18.806], [5.997, 1.993, 20.233], [3.995, 1.993, 21.643], [3.995, 0.0, 23.059], [5.993, 0.0, 24.469], [5.998, 1.993, 25.885], [3.995, 1.997, 27.288], [3.995, 3.995, 17.42], [5.993, 3.995, 18.83], [5.997, 5.998, 20.233], [3.995, 5.997, 21.643], [3.995, 3.995, 23.059], [5.997, 3.995, 24.475], [5.998, 5.997, 25.885], [3.995, 5.993, 27.288], [0.0, 0.0, 28.698], [1.97, 7.99, 30.085], [1.993, 1.993, 31.512], [0.0, 1.998, 32.928], [0.0, 3.995, 28.698], [1.997, 3.995, 30.109], [1.993, 5.998, 31.512], [0.0, 5.993, 32.928], [3.995, 7.99, 28.699], [6.021, 0.0, 30.085], [5.997, 1.993, 31.512], [3.995, 1.993, 32.922], [3.995, 3.995, 28.698], [5.993, 3.995, 30.109], [5.997, 5.998, 31.512], [3.995, 5.997, 32.922]]}, "superlattice_after_relaxing": {"cell_A": [[7.99, 0.0, 0.0], [0.0, 7.99, 0.0], [0.0, 0.0, 33.633]], "symbols": ["Ge", "Ge", "Si", "Ge", "Si", "Ge", "Ge", "Ge", "Ge", "Ge", "Ge", "Ge", "Si", "Ge", "Ge", "Ge", "Ge", "Si", "Ge", "Ge", "Ge", "Ge", "Ge", "Ge", "Ge", "Ge", "Si", "Ge", "Ge", "Si", "Ge", "Ge", "Ge", "Ge", "Si", "Ge", "Ge", "Ge", "Ge", "Ge", "Ge", "Si", "Ge", "Ge", "Ge", "Ge", "Si", "Ge", "Si", "Ge", "Ge", "Ge", "Ge", "Ge", "Ge", "Ge", "Ge", "Ge", "Ge", "Ge", "Ge", "Ge", "Ge", "Ge", "Ge", "Ge", "Ge", "Ge", "Ge", "Ge", "Ge", "Ge", "Ge", "Ge", "Ge", "Ge", "Ge", "Ge", "Ge", "Ge", "Si", "Ge", "Ge", "Ge", "Ge", "Ge", "Ge", "Ge", "Ge", "Ge", "Ge", "Ge", "Ge", "Ge", "Ge", "Ge"], "positions_A": [[7.964, 7.989, 0.725], [1.991, 0.027, 2.125], [1.988, 2.003, 3.5], [0.018, 2.0, 4.897], [7.989, 0.001, 6.251], [1.969, 7.986, 7.629], [1.989, 1.994, 9.047], [7.977, 1.998, 10.453], [7.99, 3.994, 0.695], [1.992, 3.967, 2.111], [1.988, 5.987, 3.5], [7.954, 5.992, 4.896], [7.96, 3.996, 6.269], [1.969, 4.0, 7.63], [1.99, 5.996, 9.047], [7.986, 5.991, 10.453], [4.021, 7.989, 0.736], [5.999, 7.964, 2.114], [6.003, 1.971, 3.468], [3.976, 2.0, 4.848], [3.996, 0.001, 6.251], [6.022, 0.005, 7.629], [6.003, 2.027, 9.015], [4.01, 1.999, 10.437], [3.995, 3.994, 0.696], [5.997, 4.022, 2.108], [6.002, 6.018, 3.469], [4.03, 5.992, 4.848], [4.027, 3.996, 6.269], [6.021, 3.991, 7.628], [6.004, 5.965, 9.015], [4.002, 5.99, 10.437], [7.957, 7.989, 11.868], [1.998, 0.027, 13.25], [1.995, 1.99, 14.64], [0.024, 1.967, 16.029], [7.99, 3.995, 11.857], [1.995, 3.967, 13.269], [1.994, 6.0, 14.64], [7.959, 6.025, 16.029], [4.029, 7.989, 11.86], [5.993, 7.964, 13.258], [5.997, 1.965, 14.62], [3.973, 1.991, 16.004], [3.996, 3.994, 11.854], [5.996, 4.022, 13.269], [5.996, 6.025, 14.621], [4.027, 6.001, 16.004], [-0.0, 0.001, 17.423], [1.969, 7.985, 18.806], [1.993, 1.994, 20.226], [0.002, 1.999, 21.649], [0.0, 7.99, 23.059], [1.997, -0.0, 24.471], [1.992, 1.993, 25.887], [0.0, 1.97, 27.315], [-0.006, 3.996, 17.414], [1.999, 4.001, 18.821], [1.993, 5.997, 20.234], [-0.002, 5.992, 21.649], [7.99, 3.995, 23.061], [1.993, 3.996, 24.477], [1.992, 5.997, 25.887], [7.991, 6.02, 27.315], [3.995, 7.991, 17.423], [6.021, 0.006, 18.807], [5.997, 1.993, 20.237], [3.993, 1.995, 21.642], [3.994, 0.0, 23.059], [5.992, 0.0, 24.47], [5.997, 1.994, 25.888], [3.994, 1.997, 27.291], [4.001, 3.996, 17.411], [5.991, 3.99, 18.831], [5.997, 5.998, 20.228], [3.996, 5.996, 21.642], [3.994, 3.995, 23.061], [5.997, 3.995, 24.477], [5.997, 5.996, 25.888], [3.994, 5.993, 27.291], [-0.0, -0.0, 28.701], [1.969, 7.991, 30.086], [1.993, 1.985, 31.527], [-0.01, 1.99, 32.933], [0.001, 3.995, 28.705], [1.997, 3.993, 30.122], [1.993, 6.005, 31.518], [0.002, 5.999, 32.933], [3.995, 7.99, 28.7], [6.02, -0.002, 30.086], [5.996, 1.99, 31.51], [4.004, 1.984, 32.93], [3.993, 3.995, 28.704], [5.992, 3.996, 30.113], [5.996, 5.999, 31.518], [3.993, 6.005, 32.93]]}, "run_times": ["r²SCAN+rVV10 relaxation of a strained layer in VASP, 2 runs (32 atoms): 1,365 to 2,545 s each on 16 vCPUs (AMD EPYC).", "r²SCAN and HSE06 levels of a strained layer in VASP, 2 runs (32 atoms): 2,343 to 2,916 s each on 16 vCPUs (AMD EPYC, Intel Xeon).", "r²SCAN levels of a strained layer, without and with spin–orbit coupling, in VASP, 2 runs (32 atoms): 821 to 1,216 s each on 16 vCPUs (AMD EPYC, Intel Xeon).", "r²SCAN relaxation of the superlattice in VASP (96 atoms): 814 s on 60 vCPUs (AMD EPYC)."]}